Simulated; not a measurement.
{"title": "CH₃F breaking its C–F bond, on bare W(110)", "sort": "an etchant's dissociation", "process": "chemical etching, by neutral molecules or atoms in a vacuum, with no ions, light or solvent", "equation": "the surface + CH₃F(g) → CH₃ (on 3 W) + F (on 1 W)", "notation": "A star marks an atom that is bound to the rest of the solid, a dot a dangling bond, and (g) one molecule or atom in the gas.", "surface": "bare W(110).", "molecules": ["CH₃F, fluoromethane"], "series": [{"series": "A molecule breaks one of its bonds on a bare surface (the surface: bare W(110))", "what_changes": "the etchant", "here": "CH₃F"}, {"series": "A molecule breaks one of its bonds on a bare surface (the etchant: CH₃F)", "what_changes": "the surface and its site", "here": "bare W(110)"}], "method": {"slab": "The slab was cut from the bulk crystal, with 4 atomic layers. The lowest 2 are held at the bulk's places. For this record DFT relaxed all but the 32 held atoms of the slab's 64 (W₆₄), in a periodic cell of 10.95 by 10.95 Å at 109° (1.13 nm²) that is 22.5 Å high.", "dft": "Plane-wave PAW DFT, with a cutoff of 570 eV (around which the plane waves fade out), a 3×3 mesh of k-points centred on Γ, Gaussian smearing of 0.2 eV and a dipole correction. Each gas is one molecule in a box, at the same cutoff. Structures were converged on r²SCAN+rVV10's own forces, to 0.03 eV/Å unless a doubt says otherwise, by our optimiser, in which a learned potential only chooses the next point. Each energy is then a single point with a search for lower electronic states, magnetic ones included. The values in rev-vdW-DF2 and RPBE are such single points on r²SCAN+rVV10's structures, and not those methods' own minima or saddles. RPBE has no dispersion term, so can put a state that dispersion binds, as it does a large adsorbed molecule, far too high.", "search": "Paths were searched with the potential PET-MAD (PET-MAD-S 1.6, learned from r²SCAN without spin), with D3(BJ) added. From 3 choices of reacting atoms it relaxed 104 poses with the bonds half made, tried to climb from 16 of them to saddles, and drove the bonds from 10 other starts, and found 13 paths, repeats included. The choices were of these sorts: with only F drawn to W; with F drawn to W and C to W. 2 of the lowest paths were then tried in DFT. The record gives one that runs downhill from the gas if there is one, and otherwise the lowest, preferring those without side reactions. Each saddle has a negative curvature in DFT, and was followed down on both sides. A lower path, or another reaction altogether, may exist. Any barrier between the gas and the path's start wasn't searched for in DFT. Beside those counts, a second search from 40 new starts, with another learned potential, offered DFT no further path. The lowest product was sought from poses of the whole gas, and then by 416 relaxations in another learned potential, with the fragments set down at random sites or as in like cases' products. DFT relaxed 4 of the forms that those searches gave. The times that are listed leave out those searches' runs on the potentials.", "zero_point_terms": "They are harmonic, from the vibrations of 6 atoms at and around the reacting bonds, with all the others held.", "warnings": "The optimiser's points go through the program's interface for dynamics, which can warn of a trajectory's energy whenever the search jumps to an unrelated structure. A real change of electronic state at a given structure shows against its single point, and is then listed as a doubt."}, "known_errors": ["This sort of step hasn't been checked against measurements. Where 17 saddles from the same search were set against experiments, mostly for small molecules on silicon and metals, r²SCAN+rVV10's energy from the gas was off by 0.38 eV on average (70% of their mean size), and too low in 16. In a related check of 14 measured bonds of H, O, Cl and I atoms to metals, r²SCAN+rVV10 overbound by a mean 12% (28% in the four with a halogen), where RPBE erred by 5%.", "In a random 44 steps with a whole barrier, a harder search from another seed moved that by a mean 0.04 eV (3%), and lowered no highest saddle by over 0.05 eV, but in two it found only a barrier 0.3 or 0.5 eV (5 or 48%) higher. Of eight with a partial or stray path, it lowered one by 1.05 eV (75% of those barriers' mean). Of 11 with no barrier, it gave a saddle in one. ", "Energies are electronic ones, extrapolated to no smearing, with no zero-point, thermal or entropy terms and no spin–orbit coupling. They hold for this slab and coverage, and the slab's size wasn't varied for this case."], "reacting_bonds": {"mechanism_searched": "One C–F bond parts. The halves were drawn towards open atoms of the surface, but are free to end anywhere, or to part further.", "site_and_mechanism": "with only F drawn to W", "bonds_to_break": ["F69–C65"], "pairs_that_the_search_drew_together": ["W49–F69"]}, "outcome": "One saddle was found on the path. The lowest product found with no other bond of the gas parted is CH₃ (on 3 W) + F (on 2 W).", "values": [{"quantity": "barrier", "definition": "The energy of the saddle less that of the path's start.", "eV": {"r²SCAN+rVV10": 0.82, "rev-vdW-DF2": 0.74, "RPBE": 0.74}, "agreement": "The slab's 2 methods with dispersion span 0.08 eV, or 10% of r²SCAN+rVV10's value.", "zero_point_term_to_add_eV": {"r²SCAN+rVV10": -0.13}}, {"quantity": "saddle's energy from the gas", "definition": "The energy of the saddle less that of the reactants apart. It's negative where the saddle lies below the gas's level.", "eV": {"r²SCAN+rVV10": 0.35, "rev-vdW-DF2": 0.41, "RPBE": 0.87}, "agreement": "The slab's 2 methods with dispersion agree on the sign, and span 0.06 eV, or 17% of r²SCAN+rVV10's value. RPBE, without dispersion, has the same sign as r²SCAN+rVV10.", "zero_point_term_to_add_eV": {"r²SCAN+rVV10": -0.09}}, {"quantity": "reverse barrier", "definition": "The energy of the saddle less that of the path's end.", "eV": {"r²SCAN+rVV10": 3.25, "rev-vdW-DF2": 2.97, "RPBE": 2.73}, "agreement": "The slab's 2 methods with dispersion span 0.28 eV, or 9% of r²SCAN+rVV10's value.", "zero_point_term_to_add_eV": {"r²SCAN+rVV10": 0.01}}, {"quantity": "largest rise", "definition": "Each method's own largest rise from one state to a later one, between the reactants and the products, among the states that it calculated. In r²SCAN+rVV10 it's from the path's start to the saddle.", "eV": {"r²SCAN+rVV10": 0.82, "rev-vdW-DF2": 0.74, "RPBE": 0.87}, "agreement": "The slab's 2 methods with dispersion span 0.08 eV, or 10% of r²SCAN+rVV10's value.", "zero_point_term_to_add_eV": {"r²SCAN+rVV10": -0.13}}, {"quantity": "adsorption energy", "definition": "The energy of the path's start less that of the reactants apart. It's negative where the gas binds, before it reacts. Only places near the reacting sites were searched.", "eV": {"r²SCAN+rVV10": -0.47, "rev-vdW-DF2": -0.33, "RPBE": 0.13}, "agreement": "The slab's 2 methods with dispersion agree on the sign, and span 0.14 eV, or 30% of r²SCAN+rVV10's value. RPBE, without dispersion, has the opposite sign to r²SCAN+rVV10.", "zero_point_term_to_add_eV": {"r²SCAN+rVV10": 0.04}}, {"quantity": "reaction energy", "definition": "The energy of the path's end less that of the reactants apart. It's negative where the step releases energy. The product is the minimum in which this path ends, and may not be the lowest.", "eV": {"r²SCAN+rVV10": -2.9, "rev-vdW-DF2": -2.56, "RPBE": -1.86}, "agreement": "The slab's 2 methods with dispersion agree on the sign, and span 0.34 eV, or 12% of r²SCAN+rVV10's value. RPBE, without dispersion, has the same sign as r²SCAN+rVV10.", "zero_point_term_to_add_eV": {"r²SCAN+rVV10": -0.1}}, {"quantity": "reaction energy to the lowest product found", "definition": "The energy of the same bond's splitting, to the lowest product of a separate search over sites and conformers, which a learned potential proposed and DFT relaxed. No path to that product was calculated. This case's series take this value. In it C65 is bonded to H68, H66, H67, W51, W55 and W50; F69 is bonded to W49 and W52. r²SCAN+rVV10 chose that product, and in RPBE the record's other one is lower.", "eV": {"r²SCAN+rVV10": -2.96, "rev-vdW-DF2": -2.58, "RPBE": -1.77}, "agreement": "The slab's 2 methods with dispersion agree on the sign, and span 0.38 eV, or 13% of r²SCAN+rVV10's value. RPBE, without dispersion, has the same sign as r²SCAN+rVV10."}], "rate_constants": {"about": "log₁₀ of rates in s⁻¹ over one saddle at one site, by harmonic transition-state theory. Each takes its method's energies, and r²SCAN+rVV10's quantum vibrations of the atoms that the zero-point terms cover, with those under 50 cm⁻¹ raised to that. The spread is that of the methods with dispersion. It isn't the whole error, since tunnelling, other paths, anharmonic motion and the other atoms' entropy are left out. None is given where a barrier is too low for the theory, or from a molecule that the method binds by under 3kT. They haven't been checked against measurements, and aren't rates of growth or etching.", "tables": [{"of": "From the gas over the saddle. It's for a free site and an ideal gas at 1 Torr, and holds while adsorbed molecules mostly desorb again. None is given where they would mostly fill the site.", "rates": [{"celsius": 25, "log10_per_second": {"r²SCAN+rVV10": -1.9, "rev-vdW-DF2": -2.9, "RPBE": -10.7}, "spread_in_decades": 1.0}, {"celsius": 250, "log10_per_second": {"r²SCAN+rVV10": 0.5, "rev-vdW-DF2": -0.1, "RPBE": -4.5}, "spread_in_decades": 0.6}, {"celsius": 600, "log10_per_second": {"r²SCAN+rVV10": 2.1, "rev-vdW-DF2": 1.7, "RPBE": -0.9}, "spread_in_decades": 0.4}]}, {"of": "From the path's start over the saddle. The molecule can desorb instead, so this doesn't rank gases by how readily they react.", "rates": [{"celsius": 25, "log10_per_second": {"r²SCAN+rVV10": 1.3, "rev-vdW-DF2": 2.6, "RPBE": null}, "spread_in_decades": 1.3}, {"celsius": 250, "log10_per_second": {"r²SCAN+rVV10": 6.6, "rev-vdW-DF2": 7.3, "RPBE": null}, "spread_in_decades": 0.7}, {"celsius": 600, "log10_per_second": {"r²SCAN+rVV10": 9.5, "rev-vdW-DF2": 10.0, "RPBE": null}, "spread_in_decades": 0.5}]}, {"of": "Backwards from the path's end over the saddle.", "rates": [{"celsius": 25, "log10_per_second": {"r²SCAN+rVV10": -41.1, "rev-vdW-DF2": -36.5, "RPBE": -32.4}, "spread_in_decades": 4.6}, {"celsius": 250, "log10_per_second": {"r²SCAN+rVV10": -17.1, "rev-vdW-DF2": -14.4, "RPBE": -12.1}, "spread_in_decades": 2.7}, {"celsius": 600, "log10_per_second": {"r²SCAN+rVV10": -4.2, "rev-vdW-DF2": -2.6, "RPBE": -1.3}, "spread_in_decades": 1.6}]}]}, "notes": ["rev-vdW-DF2's values are less sure, since the program warned of the path's start and the saddle (density in vacuum).", "RPBE's values are less sure, since the program warned of the path's start and the saddle (density in vacuum)."], "states": {"about": "All of these are r²SCAN+rVV10's, unless a key names another method. An atom's number is its place in the cell, and a bonded neighbour is any atom within about 1.3 times the sum of the covalent radii, which at a saddle can be a mere contact. Energies count from the surface before the step, with any arriving gas far away. An imaginary wavenumber is from DFT's curvature along a direction that the optimiser's model gave, so its size is a lower limit. Stiff vibrations are the harmonic ones above 1300 cm⁻¹, of the atoms around the reacting bonds alone. Atoms' moments are Hirshfeld's. Where a molecule has no bound empty level, its LUMO is a state of its box. A d band's centre is taken from 10 eV below the Fermi level to 5 eV above. The dipole is the whole cell's, and is positive where its positive end is on top.", "in_order": [{"state": "the surface before the step", "is": "a minimum", "bonded_neighbours_Å": {"W49": "10 W at 2.68 to 3.16"}, "bader_charges_e": {"W49": -0.06}, "work_function_eV": 4.99, "d_band_centres_from_the_fermi_level_eV": {"W49": -0.2}, "dipole_e_Å": 0.06}, {"state": "the arriving gas", "is": "a molecule of CH₃F", "lengths_Å": {"F69–C65": 1.39}, "stiff_vibrations_per_cm": [1481, 1491, 1491, 3025, 3110, 3112], "bonded_neighbours_Å": {"C65": "H67 1.09, H68 1.09, H66 1.09, F69 1.39", "F69": "C65 1.39"}, "bader_charges_e": {"C65": 0.62, "F69": -0.67}, "homo_lumo_gap_eV": {"r²SCAN+rVV10": 8.36}}, {"state": "the path's start", "is": "a minimum", "energy_eV": -0.47, "lengths_Å": {"F69–C65": 1.43, "W49–F69": 2.35}, "stiff_vibrations_per_cm": [1452, 1465, 1473, 3043, 3143, 3163], "bonded_neighbours_Å": {"W49": "F69 2.35, 10 W at 2.73 to 3.18", "C65": "H68 1.09, H66 1.09, H67 1.09, F69 1.43", "F69": "C65 1.43, W49 2.35"}, "bader_charges_e": {"W49": 0.14, "C65": 0.5, "F69": -0.7, "sum over the atoms from the gas": -0.04}, "work_function_eV": 4.27, "dipole_e_Å": 0.5}, {"state": "the saddle", "is": "a saddle", "energy_eV": 0.35, "lengths_Å": {"F69–C65": 1.9, "W49–F69": 2.02}, "imaginary_wavenumber_per_cm": 636, "stiff_vibrations_per_cm": [1408, 1409, 3099, 3274, 3290], "bonded_neighbours_Å": {"W49": "F69 2.02, 10 W at 2.75 to 3.20", "C65": "H68 1.08, H67 1.08, H66 1.08", "F69": "W49 2.02"}, "bader_charges_e": {"W49": 0.36, "C65": 0.1, "F69": -0.65, "sum over the atoms from the gas": -0.31}, "moments_muB": {"cell": 0.42, "W49": 0.04, "C65": 0.33, "F69": 0.01}, "work_function_eV": 4.4, "dipole_e_Å": 0.42}, {"state": "the path's end", "is": "a minimum", "energy_eV": -2.9, "lengths_Å": {"F69–C65": 3.34, "W49–F69": 1.89}, "stiff_vibrations_per_cm": [1310, 1324, 2706, 2759, 2825], "bonded_neighbours_Å": {"W49": "F69 1.89, 10 W at 2.74 to 3.26", "C65": "H66 1.12, H67 1.12, H68 1.12, W54 2.27, W53 2.41, W58 2.45", "F69": "W49 1.89"}, "bader_charges_e": {"W49": 0.51, "C65": -0.6, "F69": -0.67, "sum over the atoms from the gas": -1.2}, "work_function_eV": 4.81, "dipole_e_Å": 0.16, "other_bonds_since_the_reactants": "W53–C65, W54–C65 and W58–C65 formed"}]}, "structures": {"about": "Positions in Å of the reacting groups and the atoms that hold them, with the vacuum along +z. The minima and saddles are r²SCAN+rVV10's. The slab is periodic in its plane, so two bonded atoms may be printed a cell apart.", "the path's start": "W49 3.65 5.16 12.71; W53 6.40 5.17 12.62; W54 5.48 7.76 12.63; W58 8.22 7.74 12.64; C65 4.63 5.43 15.97; H66 4.94 6.46 15.77; H67 5.44 4.73 15.77; H68 4.22 5.31 16.97; F69 3.58 5.12 15.06", "the saddle": "W49 3.65 5.17 12.80; W53 6.40 5.18 12.62; W54 5.48 7.76 12.63; W58 8.22 7.74 12.64; C65 4.61 5.89 16.17; H66 4.53 6.91 15.82; H67 5.52 5.35 15.97; H68 3.97 5.56 16.97; F69 3.55 5.07 14.81", "the path's end": "W49 3.64 5.16 12.88; W53 6.44 5.18 12.65; W54 5.46 7.78 12.63; W58 8.22 7.73 12.68; C65 6.65 6.87 14.34; H66 5.83 7.43 14.87; H67 7.59 7.26 14.80; H68 6.57 5.83 14.75; F69 3.76 5.25 14.76"}, "run_times": ["search for the step's paths with the learned potential PET-MAD and D3(BJ) (69 atoms): 1,532 s on 16 vCPUs (AMD EPYC).", "starts for a second search with the learned potential PET-MAD and D3(BJ) (69 atoms): 182 s on 8 vCPUs (AMD EPYC).", "searches for saddles and their ends with a learned potential, and not DFT (69 atoms): 156 s on one shared H100.", "r²SCAN+rVV10 relaxation, with the learned potential PET-MAD choosing the steps, 6 runs (64 to 69 atoms): 247 to 360 s each on 16 vCPUs (AMD EPYC, AMD EPYC 9755, Intel Xeon 6975P-C).", "r²SCAN+rVV10 single point, with a search for lower electronic states, 12 runs (64 to 69 atoms): 627 to 1,500 s each on 16 vCPUs (AMD EPYC, AMD EPYC 9755, Intel Xeon, Intel Xeon 6975P-C).", "r²SCAN+rVV10 relaxation of a molecule in the DFT code, with the learned potential PET-MAD choosing the steps (5 atoms): 12 s on 8 vCPUs (AMD EPYC).", "r²SCAN+rVV10 single point of a molecule in the DFT code, with a search for lower electronic states (5 atoms): 22 s on 8 vCPUs (AMD EPYC).", "r²SCAN+rVV10 search for saddles and their ends in the DFT code, with the learned potential PET-MAD choosing the steps (69 atoms): 1,756 s on 16 vCPUs (AMD EPYC).", "a run of the DFT code that needed more memory (69 atoms): 9,465 s on 16 vCPUs (Intel Xeon).", "r²SCAN+rVV10 search for saddles and their ends in the DFT code, with the learned potential PET-MAD choosing the steps (69 atoms): 29,736 s on 32 vCPUs (Intel Xeon).", "rev-vdW-DF2 single point, with a search for lower electronic states, 2 runs (64 to 69 atoms): 264 to 597 s each on 16 vCPUs (AMD EPYC, AMD EPYC 9755).", "RPBE single point, with a search for lower electronic states, 2 runs (64 to 69 atoms): 378 to 547 s each on 16 vCPUs (AMD EPYC 9755, Intel Xeon).", "rev-vdW-DF2 single point of a molecule in the DFT code, with a search for lower electronic states (5 atoms): 15 s on 8 vCPUs (AMD EPYC).", "RPBE single point of a molecule in the DFT code, with a search for lower electronic states (5 atoms): 9 s on 8 vCPUs (AMD EPYC).", "rev-vdW-DF2 single points on 3 structures in the DFT code, with a search for lower electronic states (69 atoms): 1,413 s on 16 vCPUs (Intel Xeon).", "RPBE single points on 3 structures in the DFT code, with a search for lower electronic states (69 atoms): 2,810 s on 16 vCPUs (Intel Xeon).", "r²SCAN+rVV10 force constants by finite differences in the DFT code, 4 runs (64 to 69 atoms): 201 to 3,239 s each on 16 vCPUs (AMD EPYC, Intel Xeon).", "r²SCAN+rVV10 force constants by finite differences in the DFT code (5 atoms): 70 s on 8 vCPUs (AMD EPYC)."]}